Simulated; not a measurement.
{"formula": "Sr2La3Si7", "space_group": "P-62m", "property": "orbital make-up of the electronic states", "method": {"name": "r²SCAN, with Löwdin's projections of the states", "program": "our DFT code", "known_error": "In our tests on 61 crystals, our DFT code and VASP agreed within 0.05 eV on a centre and 1 point on a share nine times in ten, but another choice of orbitals often changes a share by 10 to 60% of itself, and typically moves a centre by 0.1 eV, or by 0.3 for an early metal's d and 0.7 for a metal's p."}, "notes": ["Our DFT code projects the states on free atoms' orbitals, made orthogonal by Löwdin's method, and our own script averages over energy, so counts and shares are approximate.", "A shell's centre is the mean energy of the middle 80% of its filled states, over all its element's atoms, and its marks are the means around their 10% and 90% points. Its count includes its share of the bonds, so a formally empty shell has one too.", "Energies are from the Fermi level, and states are counted down to −12 eV, or −17 for La 5d and Si 3p. A shell may have gaps between its marks, so its centre is a mean and needn't be a level. Weight in a distant band can pull a mark far out, and the centre too.", "Densities of states are of both spins, and are converged to about 5%, except beside narrow peaks and in dips. Those at the Fermi level are averaged over about 0.1 eV, so beside a steep edge they take in its tail.", "The rest of the states lies in shells that aren't named, such as most elements' outer s, or in no orbital, as between the atoms. Most metals' empty p shells aren't projected on, so their neighbours' counts and shares take in part of that weight.", "The empty d shell of Sr is projected on for the shares, and not for the counts.", "The d shells of Sr and La are wide enough to take in part of the neighbours' states, so their weight in the filled states and at the Fermi level can be too high.", "The f shell of La is empty in the free atom, so its count is mixed in from other states, and its weight in the filled states and at the Fermi level depends much on the projection."], "values": {"filled_shells": {"La 5d": {"electrons_per_atom": 2.4, "centre_eV": -2.33, "lower_mark_eV": -7.7, "upper_mark_eV": -0.4}, "La 4f": {"electrons_per_atom": 0.2, "centre_eV": -1.78, "lower_mark_eV": -5.8, "upper_mark_eV": -0.1}, "Si 3p": {"electrons_per_atom": 3.0, "centre_eV": -3.09, "lower_mark_eV": -7.2, "upper_mark_eV": -1.0}}, "states_at_the_fermi_level_per_eV_per_atom": 0.37, "mean_states_per_eV_per_atom_in_ranges_from_the_fermi_level": {"−1.5 to 0 eV": 0.48, "−0.3 to 0 eV": 0.49, "0 to 0.3 eV": 0.41, "0 to 1.5 eV": 0.54}, "shares_at_the_fermi_level_percent": {"La 5d": 34, "Si 3p": 26, "Sr 4d": 16, "La 4f": 6, "the rest": 18}, "states_at_the_fermi_level_per_eV_per_atom_of_its_element": {"Sr 4d": 0.36, "La 5d": 0.5, "La 4f": 0.086, "Si 3p": 0.16}}, "structure": {"cell": {"a": 9.163, "c": 4.119}, "sites": [["Sr", "2c", "1/3", "2/3", 0], ["La", "3g", 0.2547, 0, 0.5], ["Si", "1a", 0, 0, 0], ["Si", "3f", 0.7334, 0, 0], ["Si", "3g", 0.5909, 0, 0.5]], "relaxed_in": "r²SCAN", "starting_structure": "a calculated one, made by putting other elements into a structure from the Materials Project or the Crystallography Open Database and relaxing it with the learned potential PET-OMat"}, "ground_state": {"method": "r²SCAN", "program": "our DFT code", "energy_above_hull_meV_per_atom": 28, "magnetic_order": "none"}, "notes_on_the_results": {"notes": ["Within 1.5 eV of the Fermi level the density of states, per eV and atom and averaged over about 0.1 eV, is highest (0.79) at the upper end of that range. Within 1.5 eV of the Fermi level it is lowest (0.23) at −0.50 eV."]}, "run_times": {"this_property": ["Our DFT code, r²SCAN single point with density of states, 2 runs (12 atoms, 225 k-points, 1,296-point k-mesh for the density of states): 34 to 35 s each on 16 vCPUs (AMD EPYC).", "Of these, the runs added for the analysis of the shells (methods run: r²SCAN) used 9.1 vCPU-minutes.", "Of these, the runs added for the analysis of the Fermi level (methods run: r²SCAN) used 9.3 vCPU-minutes.", "A calculation may also rest on runs that weren't added for it."]}}